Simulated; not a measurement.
{"what": "The passage of one Sb atom through graphene with a 21.8° tilt boundary of pentagons and heptagons.", "series": ["Metals through graphene with a 21.8° tilt boundary of pentagons and heptagons (the metal changes)", "Sb through openings in graphene (the opening changes)"], "method": "Plane-wave PAW DFT in our DFT code, with a smooth cutoff about 390 eV, Gaussian smearing of 0.05 eV, a dipole correction and a search for lower electronic states at each minimum and top. Structures, and every value that names no other method, are from r²SCAN+rVV10 on a shifted 2×2 k-mesh, at its own lattice constant. The values of HSE06+rVV10, rev-vdW-DF2, RPBE are single points at those structures, and not their own minima or saddles. HSE06's rVV10 has our DFT code's own fitted damping. RPBE has no dispersion. Each value under energies includes the change that r²SCAN+rVV10 gave on a shifted 4×4 k-mesh. The periodic cell is neutral, with one guest, and the sheet free-standing, with no substrate, metal film or field. Energies are static, with no zero-point or thermal terms, and with collinear spin and no spin–orbit coupling.", "search": "The learned potential PET-MAD-S 1.6 proposed the structures: it dropped the atom on up to ten spots of each face (or of one, where they're alike) and put it at 16 random places in the sheet, all within 2.3 Å of the defect's middle, and relaxed 9 ways through, of which 1 had its minima relaxed in DFT. The minima and tops given here were then relaxed in r²SCAN+rVV10, with every atom free and the cell fixed, the tops by a climbing elastic band. The atom was also dropped into the widest channel in r²SCAN+rVV10 itself. The path is the lowest over all those hops, which may be joined through copies by symmetry. Hops that looked far lower than the highest weren't climbed. No path was tried on which the atom stays behind in place of one of the sheet's, so a lower route may exist. The landings and the path were chosen on the coarser k-mesh. In choosing the deepest minimum, one more within 0.15 eV of the lowest was also compared on the finer one.", "lab_check": "The barriers are unchecked, as we found no measured one for a metal's passage through a known opening. Against related measurements, mostly on supported sheets or bulk crystals, r²SCAN+rVV10 missed two of our marks. Taking a top under the free atom's energy plus 0.3 eV as passable, it gave 4 of 5 reported outcomes (3 of them inferred with DFT's help), but not the only one that was blocked, Au at bilayer silica. For K on graphene it gave a binding 46% (0.46 eV) stronger, and a height just over 7% lower, than those on graphite, against marks of 25% and 7%. It met our marks on 6 bond lengths in graphene's holes (1.2% off on average; 4 are EXAFS fits of N-doped carbon powders) and on adatoms' sites and magnetism (5 of 6 right, but not Co's site).", "known_errors": "The search can miss a lower path or minimum. A second one, with other random starts and twice the effort, moved 5 of 58 random cases' barriers by over 0.1 eV: one down by 0.4 eV (53%), and four up by 8 to 14%. Another learned potential led DFT to a barrier over 0.1 eV lower in 2 of 27 (by 4 to 5%), and to such a deeper minimum in 1 of 28 (by 7% of its binding). Cells about twice as large moved 10 barriers by 0.05 eV on average (1.5% of their mean, but 45% of the smallest), and their binding energies by up to 7%, though the cases that depend most on the k-mesh weren't among them. In 4 cases VASP, on the same structures, differed by up to 0.02 eV in the barrier (at most 8%) and up to 0.13 eV in the binding energy (29% of that one).", "definitions": "A minimum counts if the guest has pulled none of the sheet's atoms from its place and lies within 3.1 Å of the defect's axis, or else only where no other was found. A landing is the lowest such one that an atom dropped from that side relaxed into, which can lie within the sheet, or at which the proposed paths stopped at over 0.5 Å from the middle on that side, if the way from there has the same top. A barrier is the path's top over that landing, so it leaves out the energy to get away again afterwards. The binding energy is the free atom's and the empty sheet's, less that of the deepest minimum that counts, which needn't lie on the path. A height is over the sheet's middle plane, as that lies about the atom. The solid metal is rhombohedral Sb.", "empty_sheet": {"cell": "C96", "unstrained_lattice_constant_A": 2.455, "faces_are_alike": true, "widest_straight_channel_radius_to_the_nuclei_A": 1.54, "buckling_A": 0.11, "cell_moment_muB": {"r²SCAN+rVV10": 0.0, "HSE06+rVV10": 0.0, "rev-vdW-DF2": 0.0, "RPBE": 0.0}, "work_function_of_the_upper_face_eV": 4.41, "about": "The cell holds two opposed boundaries, 9.7 Å apart, and its sides were relaxed before the guest came."}, "free_atom_moment_muB": {"r²SCAN+rVV10": 3.0, "HSE06+rVV10": 3.0, "rev-vdW-DF2": 3.0, "RPBE": 3.0}, "outcome": "In r²SCAN+rVV10 the cell's moment is 3 μB at the upper landing and 1 at the top, so the barrier assumes that the spin changes freely on the way.", "energies": {"barrier_from_above_eV": {"r²SCAN+rVV10": 8.06, "HSE06+rVV10": 8.36, "rev-vdW-DF2": 7.52, "RPBE": 7.55}, "binding_energy_eV": {"r²SCAN+rVV10": 0.18, "HSE06+rVV10": 0.2, "rev-vdW-DF2": 0.19, "RPBE": -0.09}, "top_over_the_free_atom_eV": {"r²SCAN+rVV10": 7.89, "HSE06+rVV10": 8.16, "rev-vdW-DF2": 7.33, "RPBE": 7.64}, "deepest_minimum_over_the_solid_metal_eV": {"r²SCAN+rVV10": 2.61}, "top_over_the_solid_metal_eV": {"r²SCAN+rVV10": 10.68}, "deepest_minimum_over_an_adatom_on_the_perfect_sheet_eV": {"r²SCAN+rVV10": -0.01, "HSE06+rVV10": -0.01, "rev-vdW-DF2": -0.01, "RPBE": 0.01}, "top_over_an_adatom_on_the_perfect_sheet_eV": {"r²SCAN+rVV10": 8.05, "HSE06+rVV10": 8.35, "rev-vdW-DF2": 7.51, "RPBE": 7.55}}, "agreement": {"barrier_from_above": "The 4 functionals span 0.84 eV (10% of r²SCAN+rVV10's value), and agree on the sign.", "binding_energy": "The 4 functionals span 0.29 eV (161% of r²SCAN+rVV10's value), and differ in sign.", "top_over_the_free_atom": "The 4 functionals span 0.83 eV (11% of r²SCAN+rVV10's value), and agree on the sign."}, "rates": {"about": "log₁₀ of the passages a second of an atom at the upper landing, by Arrhenius's law with an assumed, and not calculated, attempt frequency of 10¹³ per second. It leaves out getting away on the far side, and the atom's leaving by easier ways.", "at_100_C": {"r²SCAN+rVV10": -95.9, "HSE06+rVV10": -99.9, "rev-vdW-DF2": -88.6, "RPBE": -89.0, "spread_in_decades": 11.3}, "at_400_C": {"r²SCAN+rVV10": -47.3, "HSE06+rVV10": -49.6, "rev-vdW-DF2": -43.3, "RPBE": -43.5, "spread_in_decades": 6.3}}, "landing_from_above": {"height_A": 3.57, "nearest_neighbours_A": {"C": [3.64, 3.65]}, "guest_hirshfeld_moment_muB": 2.85, "guest_bader_charge_e": 0.02, "largest_move_of_a_sheet_atom_A": 0.06, "cell_moment_muB": {"r²SCAN+rVV10": 3.0, "HSE06+rVV10": 3.0, "rev-vdW-DF2": 3.0, "RPBE": 3.0}, "work_function_of_the_upper_face_eV": 4.46}, "top_of_the_path": {"height_A": -0.06, "nearest_neighbours_A": {"C": [1.99, 2.02, 2.05, 2.07]}, "guest_hirshfeld_moment_muB": 0.38, "guest_bader_charge_e": 1.67, "sheet_bonds_opened": ["C–C from 1.44 to 2.92 Å", "C–C from 1.49 to 3.18 Å"], "largest_move_of_a_sheet_atom_A": 1.96, "cell_moment_muB": {"r²SCAN+rVV10": 0.99, "HSE06+rVV10": 1.0, "rev-vdW-DF2": 0.87, "RPBE": 0.92}, "work_function_of_the_upper_face_eV": 4.51, "energy_of_bending_the_sheet_alone_eV": 12.45}, "path": {"about": "From above to below, in r²SCAN+rVV10, without the finer mesh. Energies count from the landing from above, and the images' include the smearing's entropy.", "steps": [{"minimum_eV": 0.0, "height_A": 3.57, "nearest_neighbours_A": {"C": [3.64, 3.65]}}, {"hop": "not climbed, as it looked far lower than the highest"}, {"minimum_eV": 0.25, "height_A": 2.54, "nearest_neighbours_A": {"C": [2.34]}}, {"hop": "climbed", "top_eV": 8.04, "images_height_A": [2.54, 3.56, 3.32, 1.86, -0.06, -1.85, -3.41, -3.6, -2.54], "images_eV": [0.24, 0.02, 0.41, 3.76, 8.04, 4.25, 0.31, 0.01, 0.24], "images_cell_moment_muB": [2.0, 3.0, 3.0, 0.0, 1.0, 1.0, 3.0, 3.0, 2.0], "its_dips_relaxed": [{"minimum_eV": 0.0, "height_A": 3.56, "nearest_neighbours_A": {"C": [3.7, 3.72, 3.78, 3.81, 3.87]}}, {"minimum_eV": 0.0, "height_A": -3.55, "nearest_neighbours_A": {"C": [3.73, 3.73, 3.79, 3.8, 3.86]}}]}, {"minimum_eV": 0.25, "height_A": -2.54, "nearest_neighbours_A": {"C": [2.34]}}, {"hop": "not climbed, as it looked far lower than the highest"}, {"minimum_eV": 0.0, "height_A": -3.57, "nearest_neighbours_A": {"C": [3.64, 3.65]}}], "crosses_this_far_from_the_axis_A": 0.4}, "structures": {"about": "Cartesian positions in Å, from r²SCAN+rVV10, of the guest and of 24 of the sheet's atoms about its way.", "cell": [[13.051, 0.0, 0.0], [0.0, 19.346, 0.0], [0.0, 0.0, 14.0]], "empty": ["C -3.27 2.38 0.04", "C -2.78 1.10 0.05", "C -1.43 0.72 0.05", "C 0.95 1.38 0.04", "C -0.44 1.71 0.04", "C 1.84 2.52 0.03", "C -0.92 3.08 0.02", "C 3.74 -1.10 0.05", "C 3.26 2.38 0.04", "C 3.26 -2.38 0.04", "C -2.31 -3.41 0.02", "C 2.89 0.00 0.06", "C 1.50 0.00 0.05", "C 3.74 1.10 0.05", "C 1.84 -2.52 0.03", "C -0.44 -1.71 0.04", "C 0.95 -1.38 0.04", "C -0.92 -3.08 0.02", "C 0.00 -4.16 0.01", "C 1.38 -3.87 0.01", "C -1.43 -0.72 0.05", "C -3.64 0.00 0.06", "C -2.78 -1.10 0.05", "C -3.27 -2.38 0.04"], "landing_from_above": ["Sb -1.27 -0.04 3.57", "C -3.27 2.38 0.01", "C -2.78 1.10 0.00", "C -1.43 0.72 -0.01", "C 0.95 1.39 0.01", "C -0.44 1.71 0.00", "C 1.84 2.52 0.02", "C -0.92 3.08 0.00", "C 3.74 -1.10 0.04", "C 3.26 2.38 0.03", "C 3.26 -2.38 0.03", "C -2.31 -3.41 0.00", "C 2.89 0.00 0.04", "C 1.50 0.00 0.02", "C 3.74 1.10 0.04", "C 1.84 -2.52 0.02", "C -0.44 -1.71 0.00", "C 0.95 -1.39 0.01", "C -0.92 -3.08 0.00", "C 0.00 -4.16 0.00", "C 1.38 -3.87 0.01", "C -1.43 -0.72 -0.01", "C -3.64 0.00 0.00", "C -2.78 -1.10 0.00", "C -3.27 -2.38 0.01"], "top_of_the_path": ["Sb -0.04 -0.44 0.45", "C -3.19 2.33 -0.36", "C -2.64 1.06 -0.08", "C -1.28 0.92 -0.40", "C 1.05 1.64 -0.86", "C -0.40 1.90 -0.82", "C 1.96 2.68 -0.94", "C -0.89 3.21 -0.87", "C 3.60 -1.05 0.38", "C 3.34 2.41 -0.73", "C 3.15 -2.33 0.79", "C -2.44 -3.56 1.14", "C 2.87 0.10 -0.13", "C 1.55 0.41 -0.40", "C 3.79 1.12 -0.41", "C 1.78 -2.71 1.25", "C -0.61 -2.19 1.93", "C 0.80 -1.84 1.73", "C -1.06 -3.44 1.51", "C -0.06 -4.39 1.15", "C 1.35 -4.06 1.11", "C -1.51 -1.06 1.73", "C -3.46 -0.01 0.49", "C -2.77 -1.14 1.14", "C -3.33 -2.43 1.03"]}, "run_times": ["relaxation with r²SCAN+rVV10 in our DFT code (2 atoms): 4 s on 8 vCPUs (AMD EPYC).", "starting structures, relaxed by the learned potential PET-MAD-S 1.6 (96 atoms): 95 s on 4 vCPUs (AMD EPYC).", "relaxation with r²SCAN+rVV10 in our DFT code (96 atoms): 37 s on 16 vCPUs (AMD EPYC).", "r²SCAN+rVV10 relaxations in our DFT code, with searches for lower electronic states, 9 runs (96 to 97 atoms): 43 to 645 s each on 16 vCPUs (AMD EPYC, Intel Xeon).", "a search for resting places and paths, by the learned potential PET-MAD-S 1.6 (97 atoms): 2,671 s on 8 vCPUs (AMD EPYC).", "r²SCAN+rVV10 climbing elastic band in our DFT code, with a search for lower electronic states at its top (97 atoms): 2,686 s on 16 vCPUs (AMD EPYC).", "single points in our DFT code, with searches for lower electronic states, by r²SCAN+rVV10, rev-vdW-DF2, RPBE, 5 runs (1 to 97 atoms): 74 to 564 s each on 16 vCPUs (AMD EPYC, AMD EPYC 9755, Intel Xeon).", "HSE06+rVV10 single point in our DFT code, started from r²SCAN+rVV10's, with searches for lower electronic states, 4 runs (1 to 97 atoms): 20 to 28 s each on one H200.", "single points in our DFT code, with searches for lower electronic states, by r²SCAN+rVV10 (96 atoms): 287 s on 16 vCPUs (AMD EPYC).", "r²SCAN+rVV10 relaxation of the solid metal in our DFT code (2 atoms): 18 s on 8 vCPUs (Intel Xeon)."]}